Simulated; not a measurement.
{"formula": "Ca3MgSc3Se8", "space_group": "R-3m", "property": "relaxed structure and formation energy", "method": {"name": "r²SCAN", "program": "dft", "known_error": "On compounds other than oxides and halides in our tests, it missed measured formation enthalpies by 0.06 eV per atom and volumes by 1.6% on average. Its competing phases and elements may have used any of our builds. Put on one zero, their energies agreed within 0.13 meV per atom in nine of ten, but about one magnetic run in fifty ended in another state."}, "notes": ["A learned potential took the relaxation's first steps, and DFT finished it. No distortion of lower symmetry was looked for, except any that an order of spins or orbitals brings, so the crystal may be unstable against one.", "The hull is built from a list of measured and predicted phases of these elements, in the same method. Most of those were relaxed by a learned potential and then loosely by DFT, which in a few left the potential's cell as it was.", "In our tests the cohesive energies of 22 transition metals missed by 0.4 eV per atom on average, and a compound carries its elements' errors in proportion.", "The states at the Fermi level are averaged over about 0.1 eV.", "A label such as Se1 counts that element's sites, in the structure's order.", "Our list of phases has no other structure of this formula, so none was compared."], "values": {"formation_energy_eV_per_atom": -1.995, "energy_above_hull_meV_per_atom": 49, "cohesive_energy_eV_per_atom": 4.68, "band_gap_eV": 0.0, "states_at_fermi_level_per_eV_per_atom": 0.25, "unenhanced_sommerfeld_coefficient_mJ_per_K2_per_mol_of_atoms": 0.6, "density_g_per_cm3": 4.21, "volume_Å3_per_atom": 23.99, "magnetic_order": "none", "dimensions_of_bonding": 3, "is_polar": false, "nearest_neighbours_Å": {"Sc–Se": 2.73, "Mg–Se": 2.76, "Ca–Se": 2.9}, "neighbours": {"Ca": "6 Se (2 at 2.90 and 4 at 2.92 Å) [CaSe₆ octahedron, angles 85 to 95°]", "Mg": "6 Se at 2.76 Å [MgSe₆ octahedron]", "Sc": "6 Se (4 at 2.73 and 2 at 2.75 Å) [ScSe₆ octahedron]", "Se1": "3 Sc at 2.75 Å and 3 Ca at 2.90 Å", "Se2": "2 Sc at 2.73 Å, 1 Mg at 2.76 Å and 2 Ca at 2.92 Å"}, "shortest_distances_of_other_pairs_Å": {"Ca–Ca": 3.94, "Mg–Sc": 3.94, "Sc–Sc": 3.94}, "lowest_mixture_of_other_formulas": [{"formula": "Sc3Se4", "space_group": "C2/m", "share_of_atoms": 0.467, "formation_energy_eV_per_atom": -1.966, "structure_is_by_analogy": true}, {"formula": "CaSe", "space_group": "Fm-3m", "share_of_atoms": 0.4, "formation_energy_eV_per_atom": -2.324, "structure_is_from": "the Materials Project"}, {"formula": "MgSe", "space_group": "P6_3mc", "share_of_atoms": 0.133, "formation_energy_eV_per_atom": -1.473, "structure_is_from": "the Materials Project"}], "energy_above_that_mixture_meV_per_atom": 49}, "structure": {"cell": {"a": 7.889, "c": 20.028}, "sites": [["Ca", "9d", 0.5, 0, 0.5], ["Mg", "3a", 0, 0, 0], ["Sc", "9e", 0.5, 0, 0], ["Se", "6c", 0, 0, 0.2564], ["Se", "18h", 0.1651, 0.8349, 0.5907]], "relaxed_in": "r²SCAN", "before_relaxation": {"source": "a calculated one from the Alexandria database", "space_group": "R-3m", "cell": {"a": 7.918, "c": 20.145}, "sites": [["Ca", "9d", 0.5, 0, 0.5], ["Mg", "3a", 0, 0, 0], ["Sc", "9e", 0.5, 0, 0], ["Se", "6c", 0, 0, 0.2564], ["Se", "18h", 0.1647, 0.8353, 0.5907]]}}, "notes_on_the_results": {"notes": ["Through its 6 Se, Ca shares edges with 4 Ca, 2 Mg and 4 Sc, and corners with 6 Sc. Through its 6 Se, Mg shares edges with 6 Ca and 6 Sc. Through its 6 Se, Sc shares edges with 4 Ca, 2 Mg and 4 Sc, and corners with 6 Ca.", "The formation energy is relative to fcc Ca, hcp Mg, hcp Sc (ferromagnetic in r²SCAN, unlike the real metal; the moments lower that metal by about 40 meV per Sc atom) and trigonal Se.", "The MgSe in the mixture lies 11 meV per atom below a measured form, which is in space group Fm-3m (COD 9008673).", "No lower state came from starting with parallel spins. The first, coarse run had moments, which died in the relaxation.", "Its Fermi level lies about 0.5 eV above a gap of about 1.4 eV, with 1 electron between them for every 15 atoms."]}, "run_times": {"relaxation_and_ground_state": ["The learned potential PET-MAD, first guess at the structure, which DFT may not use (15 atoms): 9 s on 4 vCPUs (AMD EPYC).", "r²SCAN single point, 4 runs (15 atoms): from 12 s (98 k-points, light settings) to 25 s (98 k-points, spin-polarised, light settings) on 4 vCPUs (AMD EPYC), summing to 73 s.", "r²SCAN single point (15 atoms, 320 k-points): 14 s on 16 vCPUs (AMD EPYC).", "r²SCAN relaxation, 2 runs (15 atoms, 5×5×5 k-mesh, spin-polarised, 4 steps): 12 to 21 s each on 16 vCPUs (AMD EPYC).", "r²SCAN single point with band energies (15 atoms, 5×5×5 k-mesh, bands at 90 k-points): 14 s on 16 vCPUs (AMD EPYC).", "Together these used 22 vCPU-minutes."]}}